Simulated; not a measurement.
{"subject": "Diffusion of Ru along the Σ3 (112)[1-10] symmetric tilt boundary of W (bcc)", "series": ["Solutes and the host's own atoms diffusing along the Σ3 (112)[1-10] symmetric tilt boundary of W (bcc), in which the moving element changes", "Diffusion of Ru along grain boundaries of W (bcc), in which the boundary changes", "Diffusion of Ru along the Σ3 (112)[1-10] symmetric tilt boundary of metals, in which the host changes"], "method": "Plane-wave PAW r²SCAN, at a cutoff of 450 eV, with no spin–orbit coupling, zero-point energy, tunnelling or entropy. The periodic cell has 120 sites and one defect, 9.0 Å from its images. Its size is fixed, as are the atoms at its second boundary, 13.0 Å away. The perfect crystal's cell has 128 sites, and meshes that are about as dense. A learned potential proposed the defect's forms and the hops between them, some of several atoms at once, within about 4.5 Å of the boundary. An optimiser of ours then relaxed on r²SCAN's forces the forms that might be lowest, and the forms and saddles of the lowest routes, aiming at 0.03 eV/Å, on 6 k-points and with a Gaussian smearing of 0.25 eV. Those runs had no spin. It passed by those of the host's hops that the potential, corrected by the case's DFT results, put about 0.3 eV or more under their route's top. Hops in which atoms pass from site to site in a ring round the cell were left out. Each relaxed hop was traced from end to end, in steps that move no atom by more than about 1 Å, so a short one may have no points but its ends and its top. No frequencies were calculated. Each energy is a single point on 30 k-points, with a search for lower electronic states, extrapolated from a smearing of 0.15 eV. There the program solves a few k-points and interpolates to the rest, and the search's trials take a coarser mesh. The other methods are such single points on r²SCAN's deciding structures, on 30 k-points, scaled to their own volume of W: PBEsol (360 eV, lengths × 0.9952) and RPBE (360 eV, lengths × 1.0091). Lengths, charges and moments are r²SCAN's. A route is a chain of hops that carries Ru on without end, at least partly along the named direction, and its migration barrier is its highest point over that defect's lowest form. A guest and its vacancy or extra atom travel together, within about half the cell's width, so routes on which they part are left out. Each activation energy counts from the lowest state in its own cell, so where the boundary binds the mover it can have a higher one than the crystal and still carry more. An activation energy adds the cost of forming that defect from the lowest state of Ru in the same cell, with the host's atoms taken from or given to the perfect crystal.", "known_errors": "In random cases without a gap, a second search, twice as hard and on another potential, changed the easiest direction's value by 0.03 eV on average (2% of the mean value), and by over 0.1 eV in 4 of 32, and the other direction's by 0.02 eV on average (1% of the mean value), and by over 0.1 eV in 3 of 32. In tests, mostly of metals' grain boundaries, a new search in a cell of about twice the area changed the easiest direction's value by 0.15 eV on average (8% of the mean value), and by over 0.1 eV in 7 of 12, and the other direction's by 0.13 eV on average (6% of the mean value), and by over 0.1 eV in 3 of 11. One ordered boundary or interface at 0 K isn't a real one, which is more disordered and has many routes.", "lab_check": "This sort missed its lab check, of activation energies in metals. Differences between guests in one metal were off by 0.41 eV, or 148% of their measured size. Differences between metals' self-diffusion were off by 0.50 eV, or 54% of their measured size. Most guests' measurements are of the triple product, which includes segregation, and were compared with the route's top over the guest in the perfect crystal. The median of three of our higher-energy boundaries stood for a polycrystal. Each was taken in its easiest direction, though a real polycrystal needs the harder ones too.", "clean_boundary": {"method": "r²SCAN", "crystal": "bcc", "sigma": 3, "disorientation_deg": 60.0, "energy_J_m2": 0.831, "excess_volume_A": 0.09, "work_of_separation_J_m2": 6.65, "roomiest_hole_radius_A": 1.97, "roomiest_hole_radius_in_the_bulk_A": 1.77, "repeat_in_coincidence_cells": 1, "found_by": "A search of 3,727 trials on interatomic potentials, ranked by the learned PET-MAD, varied the grains' slide, the boundary's number of atoms and its repeat, at the crystal's composition. r²SCAN relaxed the lowest candidates, and this is the lowest of those that ended soundly, or the simplest that ties with it."}, "in_the_perfect_crystal": [{"defect": "Ru on a site", "searched": {"PET-MAD": {"starts": 5, "forms": 1}, "r²SCAN": {"forms": 1}}, "forms": [{"form": "A", "Ru": {"neighbours_A": {"W": [2.75, 2.75, 2.75, 2.75, 2.75, 2.76, 2.76, 2.76, 3.14, 3.14, 3.14, 3.14, 3.15, 3.15]}, "next_atom_beyond_those_A": 4.48, "Voronoi_volume_A3": 15.9, "from_the_nearest_W_site_A": 0.0, "Bader_charge_e": -0.75}, "over_the_lowest_form_eV": {"r²SCAN": 0.0}}], "lowest_form_over_the_lowest_state_of_Ru_here_eV": {"r²SCAN": 0.0, "PBEsol": 0.0, "RPBE": 0.0}}, {"defect": "Ru in place of W, with one W vacancy", "searched": {"PET-MAD": {"starts": 25, "forms": 5, "paths": 12}, "r²SCAN": {"forms": 2, "paths": 2, "further_tops_looked_at": 1}}, "forms": [{"form": "A", "Ru": {"neighbours_A": {"W": [2.71, 2.73, 2.73, 2.73, 2.74, 2.74, 2.74, 3.14, 3.14, 3.14, 3.15, 3.15, 3.15]}, "next_atom_beyond_those_A": 4.46, "Voronoi_volume_A3": 17.2, "from_the_nearest_W_site_A": 0.01, "Bader_charge_e": -0.71}, "emptiest_W_site_before_it_was_emptied": {"neighbours_A": {"W": [2.74, 2.74, 2.74, 2.74, 2.74, 2.74, 2.74, 2.74, 3.17, 3.17, 3.17, 3.17, 3.17, 3.17]}, "next_atom_beyond_those_A": 4.48, "Voronoi_volume_A3": 15.9}, "nearest_atom_to_that_site_now_A": 2.7, "Ru_to_that_A": 2.76, "over_the_lowest_form_eV": {"r²SCAN": 0.0}}, {"form": "B", "Ru": {"neighbours_A": {"W": [2.71, 2.71, 2.71, 2.71, 2.78, 2.78, 2.78, 2.78, 3.14, 3.14, 3.14, 3.14, 3.2]}, "next_atom_beyond_those_A": 4.43, "Voronoi_volume_A3": 16.1, "from_the_nearest_W_site_A": 0.04, "Bader_charge_e": -0.85}, "emptiest_W_site_before_it_was_emptied": {"neighbours_A": {"W": [2.74, 2.74, 2.74, 2.74, 2.74, 2.74, 2.74, 2.74, 3.17, 3.17, 3.17, 3.17, 3.17, 3.17]}, "next_atom_beyond_those_A": 4.48, "Voronoi_volume_A3": 15.9}, "nearest_atom_to_that_site_now_A": 2.71, "Ru_to_that_A": 3.13, "over_the_lowest_form_eV": {"r²SCAN": 0.29}}], "lowest_form_over_the_lowest_state_of_Ru_here_eV": {"r²SCAN": 3.04, "PBEsol": 2.91, "RPBE": 2.7}, "main_hops": [{"hop": 1, "between_forms": ["A", "A"], "atoms_that_move_A": [["Ru", 2.77]], "Ru_at_the_top": {"neighbours_A": {"W": [2.66, 2.66, 2.66, 2.66, 2.66, 2.66]}, "next_atom_beyond_those_A": 3.37, "Voronoi_volume_A3": 19.2, "Bader_charge_e": -0.54}, "top_over_its_two_ends_eV": {"r²SCAN": [1.43, 1.43]}, "top_over_the_lowest_form_eV": {"r²SCAN": 1.43}}, {"hop": 2, "between_forms": ["A", "B"], "atoms_that_move_A": [["W", 2.67]], "W_at_the_top": {"neighbours_A": {"W": [2.64, 2.64, 2.7, 2.7, 2.73], "Ru": [2.65]}, "next_atom_beyond_those_A": 3.24, "Voronoi_volume_A3": 19.5, "Bader_charge_e": 0.21}, "top_over_its_two_ends_eV": {"r²SCAN": [1.81, 1.52]}, "top_over_the_lowest_form_eV": {"r²SCAN": 1.81}}], "lowest_route_in_any_direction": {"hops_in_a_repeat": 5, "repeat_A": 2.74, "highest_hop": 2, "migration_barrier_eV": {"r²SCAN": 1.81, "PBEsol": 1.63, "RPBE": 1.59}}}, {"defect": "Ru as an interstitial, or on a site beside an interstitial W atom", "not_calculated": "The learned potential put this defect's forms, and any routes that it found, over 1 eV above another's."}], "at_the_boundary": [{"defect": "Ru on a site", "searched": {"PET-MAD": {"starts": 20, "forms": 4}, "r²SCAN": {"forms": 3}}, "forms": [{"form": "A", "Ru": {"height_A": 1.43, "neighbours_A": {"W": [2.68, 2.69, 2.69, 2.71, 2.72, 2.79, 2.85, 2.85, 3.07, 3.14, 3.14, 3.15, 3.15]}, "next_atom_beyond_those_A": 3.87, "Voronoi_volume_A3": 16.0, "from_the_nearest_W_site_A": 0.08, "Bader_charge_e": -0.76}, "over_the_lowest_form_eV": {"r²SCAN": 0.0}}, {"form": "B", "Ru": {"height_A": 0.0, "neighbours_A": {"W": [2.74, 2.75, 2.75, 2.78, 2.78, 2.79, 2.79, 2.79, 3.16, 3.16, 3.16, 3.16, 3.22, 3.22]}, "next_atom_beyond_those_A": 4.46, "Voronoi_volume_A3": 16.4, "from_the_nearest_W_site_A": 0.03, "Bader_charge_e": -0.73}, "over_the_lowest_form_eV": {"r²SCAN": 0.1}}], "lowest_form_over_the_lowest_state_of_Ru_here_eV": {"r²SCAN": 0.0, "PBEsol": 0.0, "RPBE": 0.0}}, {"defect": "Ru in place of W, with one W vacancy", "searched": {"PET-MAD": {"starts": 111, "forms": 86, "paths": 184}, "r²SCAN": {"forms": 13, "paths": 8, "further_tops_looked_at": 2}}, "forms": [{"form": "A", "Ru": {"height_A": 1.42, "neighbours_A": {"W": [2.65, 2.66, 2.68, 2.7, 2.75, 2.84, 2.84, 3.03, 3.14, 3.14, 3.17, 3.17]}, "next_atom_beyond_those_A": 3.77, "Voronoi_volume_A3": 17.5, "from_the_nearest_W_site_A": 0.09, "Bader_charge_e": -0.7}, "emptiest_W_site_before_it_was_emptied": {"height_A": 1.37, "neighbours_A": {"W": [2.72, 2.73, 2.73, 2.74, 2.74, 2.74, 2.79, 2.79, 3.15, 3.16, 3.16, 3.19, 3.19]}, "next_atom_beyond_those_A": 3.88, "Voronoi_volume_A3": 16.2}, "nearest_atom_to_that_site_now_A": 2.59, "Ru_to_that_A": 2.67, "over_the_lowest_form_eV": {"r²SCAN": 0.0}}, {"form": "B", "Ru": {"height_A": 1.37, "neighbours_A": {"W": [2.66, 2.67, 2.7, 2.71, 2.71, 2.79, 2.8, 3.11, 3.15, 3.15, 3.15, 3.15]}, "next_atom_beyond_those_A": 3.81, "Voronoi_volume_A3": 17.4, "from_the_nearest_W_site_A": 0.05, "Bader_charge_e": -0.68}, "emptiest_W_site_before_it_was_emptied": {"height_A": 1.37, "neighbours_A": {"W": [2.72, 2.73, 2.73, 2.74, 2.74, 2.74, 2.79, 2.79, 3.15, 3.16, 3.16, 3.19, 3.19]}, "next_atom_beyond_those_A": 3.88, "Voronoi_volume_A3": 16.2}, "nearest_atom_to_that_site_now_A": 2.6, "Ru_to_that_A": 2.8, "over_the_lowest_form_eV": {"r²SCAN": 0.11}}, {"form": "C", "Ru": {"height_A": 1.44, "neighbours_A": {"W": [2.66, 2.71, 2.71, 2.72, 2.73, 2.81, 2.83, 2.83, 3.06, 3.13, 3.13, 3.17, 3.17]}, "next_atom_beyond_those_A": 3.88, "Voronoi_volume_A3": 16.1, "from_the_nearest_W_site_A": 0.08, "Bader_charge_e": -0.76}, "emptiest_W_site_before_it_was_emptied": {"height_A": 1.37, "neighbours_A": {"W": [2.72, 2.73, 2.73, 2.74, 2.74, 2.74, 2.79, 2.79, 3.15, 3.16, 3.16, 3.19, 3.19]}, "next_atom_beyond_those_A": 3.88, "Voronoi_volume_A3": 16.2}, "nearest_atom_to_that_site_now_A": 2.59, "Ru_to_that_A": 5.23, "over_the_lowest_form_eV": {"r²SCAN": 0.17}}, {"form": "D", "Ru": {"height_A": 2.62, "neighbours_A": {"W": [2.72, 2.73, 2.73, 2.73, 2.74, 2.74, 2.75, 3.1, 3.14, 3.15, 3.15, 3.16, 3.18]}, "next_atom_beyond_those_A": 4.44, "Voronoi_volume_A3": 17.3, "from_the_nearest_W_site_A": 0.02, "Bader_charge_e": -0.7}, "emptiest_W_site_before_it_was_emptied": {"height_A": 1.37, "neighbours_A": {"W": [2.72, 2.73, 2.73, 2.74, 2.74, 2.74, 2.79, 2.79, 3.15, 3.16, 3.16, 3.19, 3.19]}, "next_atom_beyond_those_A": 3.88, "Voronoi_volume_A3": 16.2}, "nearest_atom_to_that_site_now_A": 2.59, "Ru_to_that_A": 2.73, "over_the_lowest_form_eV": {"r²SCAN": 0.3}}, {"form": "E", "Ru": {"height_A": 2.62, "neighbours_A": {"W": [2.67, 2.71, 2.72, 2.76, 2.76, 2.76, 2.77, 2.77, 3.13, 3.13, 3.14, 3.17, 3.18]}, "next_atom_beyond_those_A": 4.43, "Voronoi_volume_A3": 16.1, "from_the_nearest_W_site_A": 0.03, "Bader_charge_e": -0.85}, "emptiest_W_site_before_it_was_emptied": {"height_A": 1.37, "neighbours_A": {"W": [2.72, 2.73, 2.73, 2.74, 2.74, 2.74, 2.79, 2.79, 3.15, 3.16, 3.16, 3.19, 3.19]}, "next_atom_beyond_those_A": 3.88, "Voronoi_volume_A3": 16.2}, "nearest_atom_to_that_site_now_A": 2.59, "Ru_to_that_A": 3.13, "over_the_lowest_form_eV": {"r²SCAN": 0.52}}, {"form": "F", "Ru": {"height_A": 1.42, "neighbours_A": {"W": [2.67, 2.68, 2.7, 2.71, 2.78, 2.79, 2.83, 3.07, 3.12, 3.13, 3.16, 3.16]}, "next_atom_beyond_those_A": 3.85, "Voronoi_volume_A3": 17.5, "from_the_nearest_W_site_A": 0.07, "Bader_charge_e": -0.7}, "emptiest_W_site_before_it_was_emptied": {"height_A": 2.63, "neighbours_A": {"W": [2.73, 2.73, 2.74, 2.74, 2.74, 2.75, 2.75, 2.78, 3.16, 3.16, 3.16, 3.16, 3.17, 3.21]}, "next_atom_beyond_those_A": 4.47, "Voronoi_volume_A3": 15.9}, "nearest_atom_to_that_site_now_A": 2.67, "Ru_to_that_A": 2.69, "over_the_lowest_form_eV": {"r²SCAN": 0.55}}, {"form": "G", "Ru": {"height_A": 2.64, "neighbours_A": {"W": [2.7, 2.7, 2.7, 2.72, 2.74, 2.74, 2.79, 3.13, 3.13, 3.13, 3.14, 3.14, 3.2]}, "next_atom_beyond_those_A": 4.44, "Voronoi_volume_A3": 17.1, "from_the_nearest_W_site_A": 0.01, "Bader_charge_e": -0.7}, "emptiest_W_site_before_it_was_emptied": {"height_A": 2.63, "neighbours_A": {"W": [2.73, 2.73, 2.74, 2.74, 2.74, 2.75, 2.75, 2.78, 3.16, 3.16, 3.16, 3.16, 3.17, 3.21]}, "next_atom_beyond_those_A": 4.47, "Voronoi_volume_A3": 15.9}, "nearest_atom_to_that_site_now_A": 2.64, "Ru_to_that_A": 2.75, "over_the_lowest_form_eV": {"r²SCAN": 0.75}}, {"form": "H", "Ru": {"height_A": 1.42, "neighbours_A": {"W": [2.69, 2.69, 2.69, 2.71, 2.74, 2.8, 2.86, 2.86, 3.06, 3.11, 3.12, 3.13, 3.17]}, "next_atom_beyond_those_A": 3.81, "Voronoi_volume_A3": 16.1, "from_the_nearest_W_site_A": 0.1, "Bader_charge_e": -0.73}, "emptiest_W_site_before_it_was_emptied": {"height_A": 2.63, "neighbours_A": {"W": [2.73, 2.73, 2.74, 2.74, 2.74, 2.75, 2.75, 2.78, 3.16, 3.16, 3.16, 3.16, 3.17, 3.21]}, "next_atom_beyond_those_A": 4.47, "Voronoi_volume_A3": 15.9}, "nearest_atom_to_that_site_now_A": 2.66, "Ru_to_that_A": 4.37, "over_the_lowest_form_eV": {"r²SCAN": 0.77}}], "lowest_form_over_the_lowest_state_of_Ru_here_eV": {"r²SCAN": 2.81, "PBEsol": 2.8, "RPBE": 2.57}, "main_hops": [{"hop": 1, "between_forms": ["A", "B"], "atoms_that_move_A": [["Ru", 2.72]], "Ru_at_the_top": {"height_A": 1.3, "neighbours_A": {"W": [2.62, 2.62, 2.63, 2.79, 2.79, 2.8, 3.07, 3.08, 3.09]}, "next_atom_beyond_those_A": 3.54, "Voronoi_volume_A3": 19.0, "Bader_charge_e": -0.54}, "top_over_its_two_ends_eV": {"r²SCAN": [1.24, 1.13]}, "top_over_the_lowest_form_eV": {"r²SCAN": 1.24}}, {"hop": 2, "between_forms": ["D", "F"], "atoms_that_move_A": [["Ru", 2.69]], "Ru_at_the_top": {"height_A": 1.86, "neighbours_A": {"W": [2.64, 2.65, 2.65, 2.67, 2.68, 2.73]}, "next_atom_beyond_those_A": 3.14, "Voronoi_volume_A3": 19.0, "Bader_charge_e": -0.58}, "top_over_its_two_ends_eV": {"r²SCAN": [1.33, 1.09]}, "top_over_the_lowest_form_eV": {"r²SCAN": 1.63}}, {"hop": 3, "between_forms": ["one that isn't listed", "B"], "atoms_that_move_A": [["W", 2.59]], "W_at_the_top": {"height_A": 2.04, "neighbours_A": {"W": [2.65, 2.67, 2.7, 2.71, 2.71], "Ru": [2.69]}, "next_atom_beyond_those_A": 3.25, "Voronoi_volume_A3": 19.5, "Bader_charge_e": 0.18}, "top_over_the_lowest_form_eV": {"r²SCAN": 1.83}}, {"hop": 4, "between_forms": ["one that isn't listed", "F"], "atoms_that_move_A": [["W", 2.64]], "W_at_the_top": {"height_A": 1.79, "neighbours_A": {"W": [2.65, 2.67, 2.72, 2.72, 2.72, 2.75]}, "next_atom_beyond_those_A": 3.14, "Voronoi_volume_A3": 19.4, "Bader_charge_e": 0.08}, "top_over_the_lowest_form_eV": {"r²SCAN": 1.84}}, {"hop": 5, "between_forms": ["one that isn't listed", "one that isn't listed"], "atoms_that_move_A": [["W", 2.66]], "W_at_the_top": {"height_A": 2.14, "neighbours_A": {"W": [2.64, 2.67, 2.69, 2.71, 2.73, 2.75]}, "next_atom_beyond_those_A": 3.15, "Voronoi_volume_A3": 19.3, "Bader_charge_e": 0.08}, "top_over_the_lowest_form_eV": {"r²SCAN": 1.84}}, {"hop": 6, "between_forms": ["E", "G"], "atoms_that_move_A": [["W", 2.6]], "W_at_the_top": {"height_A": 1.81, "neighbours_A": {"W": [2.64, 2.68, 2.73, 2.74, 2.76], "Ru": [2.68]}, "next_atom_beyond_those_A": 3.05, "Voronoi_volume_A3": 19.3, "Bader_charge_e": 0.16}, "top_over_its_two_ends_eV": {"r²SCAN": [1.4, 1.17]}, "top_over_the_lowest_form_eV": {"r²SCAN": 1.92}}, {"hop": 7, "between_forms": ["H", "C"], "atoms_that_move_A": [["W", 2.63]], "W_at_the_top": {"height_A": 1.77, "neighbours_A": {"W": [2.68, 2.68, 2.71, 2.72, 2.72, 2.75]}, "next_atom_beyond_those_A": 3.14, "Voronoi_volume_A3": 19.5, "Bader_charge_e": 0.09}, "top_over_its_two_ends_eV": {"r²SCAN": [1.19, 1.79]}, "top_over_the_lowest_form_eV": {"r²SCAN": 1.96}}], "lowest_route_along_[1-10]": {"hops_in_a_repeat": 14, "repeat_A": {"[1-10]": 4.48, "[11-1]": 0.0}, "highest_hop": 6, "migration_barrier_eV": {"r²SCAN": 1.92, "PBEsol": 1.76, "RPBE": 1.7}}, "lowest_route_along_[11-1]": {"hops_in_a_repeat": 7, "repeat_A": {"[1-10]": 0.0, "[11-1]": 2.74}, "highest_hop": 7, "migration_barrier_eV": {"r²SCAN": 1.96, "PBEsol": 1.81, "RPBE": 1.74}}}, {"defect": "Ru as an interstitial, or on a site beside an interstitial W atom", "not_calculated": "The learned potential put this defect's forms, and any routes that it found, over 1 eV above another's."}], "result": {"in the perfect crystal": {"carried_in_r²SCAN_by": "Ru in place of W, with one W vacancy", "activation_energy_eV": {"r²SCAN": 4.84, "PBEsol": 4.55, "RPBE": 4.29}}, "along [1-10]": {"carried_in_r²SCAN_by": "Ru in place of W, with one W vacancy", "activation_energy_eV": {"r²SCAN": 4.73, "PBEsol": 4.55, "RPBE": 4.27}}, "along [11-1]": {"carried_in_r²SCAN_by": "Ru in place of W, with one W vacancy", "activation_energy_eV": {"r²SCAN": 4.78, "PBEsol": 4.61, "RPBE": 4.31}}, "segregation_energy_eV_negative_if_bound": {"r²SCAN": -0.62, "PBEsol": -0.59, "RPBE": -0.57}, "easiest_top_over_the_lowest_state_in_the_perfect_crystal_eV": {"r²SCAN": 4.1, "PBEsol": 3.96, "RPBE": 3.7}, "easiest_direction_less_the_perfect_crystal_eV": {"r²SCAN": -0.12, "PBEsol": 0.01, "RPBE": -0.02}, "agreement": "In r²SCAN the activation energy is lower along the boundary. In PBEsol and RPBE the difference is within 0.05 eV of zero. They span 0.13 eV, or 108% of the largest.", "with_the_segregation_energy_counted": {"about": "That difference plus the segregation energy is the change in the activation energy of the flux of Ru, while it's dilute and in equilibrium with the perfect crystal. A strongly bound one soon fills its sites, and then gains less.", "easiest_direction_less_the_perfect_crystal_eV": {"r²SCAN": -0.74, "PBEsol": -0.58, "RPBE": -0.59}, "agreement": "The methods agree on the sign. In r²SCAN, PBEsol and RPBE that flux has a lower activation energy along the boundary. They span 0.16 eV, or 22% of the largest."}, "log10_rates": {"about": "The common logarithm of (kT/h) exp(−E/kT), per second, with that activation energy as E. The prefactor is assumed, and entropies and correlation are left out, so it may be off by a few powers of ten.", "at_100_C": {"easiest direction": {"r²SCAN": -51.0, "PBEsol": -48.6, "RPBE": -44.8, "spread": 6.2}, "perfect crystal": {"r²SCAN": -52.5, "PBEsol": -48.6, "RPBE": -45.1, "spread": 7.4}}, "at_400_C": {"easiest direction": {"r²SCAN": -22.3, "PBEsol": -20.9, "RPBE": -18.8, "spread": 3.5}, "perfect crystal": {"r²SCAN": -23.1, "PBEsol": -20.9, "RPBE": -19.0, "spread": 4.1}}}}, "structures": {"of": "Ru in place of W, with one W vacancy, at the boundary, relaxed in r²SCAN", "cell_A": [[8.9633, 0.0, 0.0], [4.4816, 8.2333, 0.0], [0.0, 0.0, 26.0521]], "boundary_at_z_A": 13.03, "symbols": "W W W W W W W W W W W W W W W W W W W W W W W W W W W W W W W W W W W W W W W W W W W W W W W W W W W W W W W W W W W W W W W W W W W W W W W W W W W W W W W W W W W W W W W W W W W W W W W W W W W W W W W W W W W W W W W W W W W W W W Ru", "lowest_form_A": [[0.0, 0.48, 0.0], [2.24, 2.29, 1.37], [2.24, 2.29, 24.68], [4.48, 0.48, 0.0], [6.72, 2.29, 1.37], [6.72, 2.29, 24.68], [4.48, 3.22, 0.0], [6.72, 5.03, 1.37], [6.72, 5.03, 24.68], [4.48, 5.97, 0.0], [6.72, 7.78, 1.37], [6.72, 7.78, 24.68], [8.96, 3.22, 0.0], [11.2, 5.03, 1.37], [11.2, 5.03, 24.68], [8.96, 5.97, 0.0], [11.2, 7.78, 1.37], [11.2, 7.78, 24.68], [-0.0, 1.38, 2.64], [2.24, 0.45, 3.94], [0.0, 2.29, 5.24], [2.24, 1.38, 6.54], [0.0, 0.47, 7.83], [2.24, 2.3, 9.15], [0.03, 1.38, 10.42], [0.02, 2.26, 13.0], [2.24, 0.46, 14.31], [0.02, 1.37, 15.62], [2.24, 2.28, 16.89], [0.0, 0.46, 18.22], [2.24, 1.38, 19.52], [0.0, 2.28, 20.82], [2.24, 0.45, 22.11], [0.0, 1.38, 23.41], [4.48, 1.38, 2.64], [6.72, 0.45, 3.94], [4.48, 2.29, 5.24], [6.72, 1.38, 6.53], [4.48, 0.47, 7.83], [6.72, 2.3, 9.11], [4.46, 1.38, 10.42], [6.73, 0.44, 11.66], [4.47, 2.26, 13.0], [6.73, 0.47, 14.38], [4.47, 1.37, 15.62], [6.72, 2.29, 16.93], [4.48, 0.46, 18.22], [6.72, 1.37, 19.52], [4.48, 2.28, 20.82], [6.72, 0.45, 22.11], [4.48, 1.38, 23.41], [4.48, 4.13, 2.64], [6.72, 3.2, 3.94], [4.48, 5.03, 5.23], [6.72, 4.12, 6.54], [4.48, 3.21, 7.84], [6.72, 5.05, 9.13], [4.47, 4.1, 10.43], [6.72, 3.19, 11.65], [4.5, 5.01, 13.0], [6.73, 3.19, 14.38], [4.47, 4.1, 15.63], [6.73, 5.03, 16.93], [4.48, 3.2, 18.22], [6.72, 4.12, 19.52], [4.48, 5.03, 20.82], [6.72, 3.2, 22.11], [4.48, 4.12, 23.41], [4.48, 6.87, 2.64], [6.72, 5.94, 3.94], [4.49, 7.78, 5.23], [6.72, 6.86, 6.53], [4.48, 5.96, 7.83], [6.72, 7.8, 9.11], [4.49, 6.86, 10.41], [6.73, 6.01, 11.68], [4.48, 7.76, 13.03], [6.73, 5.93, 14.39], [4.49, 6.86, 15.63], [6.72, 7.78, 16.93], [4.48, 5.95, 18.22], [6.72, 6.86, 19.52], [4.48, 7.78, 20.82], [6.72, 5.94, 22.11], [4.48, 6.87, 23.41], [8.96, 4.13, 2.64], [11.2, 3.2, 3.94], [8.96, 5.03, 5.23], [11.2, 4.12, 6.53], [8.97, 3.21, 7.84], [11.21, 5.02, 9.14], [8.98, 4.1, 10.43], [8.95, 5.01, 13.0], [11.21, 3.23, 14.25], [8.98, 4.1, 15.63], [11.21, 5.03, 16.91], [8.97, 3.2, 18.22], [11.21, 4.11, 19.52], [8.96, 5.03, 20.82], [11.2, 3.2, 22.11], [8.96, 4.12, 23.41], [8.96, 6.87, 2.64], [11.2, 5.94, 3.94], [8.96, 7.78, 5.23], [11.2, 6.86, 6.53], [8.97, 5.96, 7.83], [11.21, 7.79, 9.12], [8.96, 6.86, 10.41], [11.21, 5.92, 11.66], [8.97, 7.76, 13.03], [11.21, 5.94, 14.37], [8.96, 6.86, 15.63], [11.21, 7.79, 16.93], [8.97, 5.95, 18.22], [11.2, 6.86, 19.52], [8.96, 7.78, 20.82], [11.2, 5.94, 22.11], [8.96, 6.87, 23.41], [2.24, 0.53, 11.61]], "top_of_the_easiest_route_A": [[0.0, 0.48, 0.0], [2.24, 2.29, 1.37], [2.24, 2.29, 24.68], [4.48, 0.48, 0.0], [6.72, 2.29, 1.37], [6.72, 2.29, 24.68], [4.48, 3.22, 0.0], [6.72, 5.03, 1.37], [6.72, 5.03, 24.68], [4.48, 5.97, 0.0], [6.72, 7.78, 1.37], [6.72, 7.78, 24.68], [8.96, 3.22, 0.0], [11.2, 5.03, 1.37], [11.2, 5.03, 24.68], [8.96, 5.97, 0.0], [11.2, 7.78, 1.37], [11.2, 7.78, 24.68], [-0.0, 1.39, 2.64], [2.23, 0.47, 3.94], [-0.01, 2.31, 5.25], [2.23, 1.4, 6.53], [-0.0, 0.49, 7.81], [2.24, 2.35, 9.11], [2.24, 0.55, 11.66], [0.03, 2.22, 13.09], [2.27, 0.41, 14.37], [0.02, 1.33, 15.64], [2.26, 2.27, 16.93], [0.02, 0.44, 18.23], [2.25, 1.36, 19.52], [0.01, 2.27, 20.82], [2.25, 0.44, 22.11], [0.0, 1.38, 23.41], [4.48, 1.38, 2.64], [6.72, 0.47, 3.94], [4.47, 2.3, 5.23], [6.71, 1.39, 6.52], [4.46, 0.48, 7.82], [6.69, 2.3, 9.05], [4.49, 1.41, 10.4], [6.74, 0.61, 11.66], [4.52, 2.27, 13.0], [6.74, 0.41, 14.36], [4.51, 1.35, 15.62], [6.74, 2.26, 16.91], [4.5, 0.44, 18.22], [6.74, 1.36, 19.52], [4.49, 2.27, 20.82], [6.73, 0.44, 22.11], [4.49, 1.38, 23.41], [4.48, 4.13, 2.64], [6.72, 3.21, 3.94], [4.47, 5.05, 5.23], [6.72, 4.14, 6.53], [4.46, 3.24, 7.81], [6.7, 5.06, 9.12], [4.5, 4.14, 10.43], [4.5, 5.0, 12.99], [6.75, 3.16, 14.25], [4.51, 4.08, 15.63], [6.74, 5.0, 16.92], [4.5, 3.18, 18.22], [6.73, 4.1, 19.52], [4.49, 5.01, 20.82], [6.73, 3.19, 22.11], [4.49, 4.12, 23.41], [4.48, 6.87, 2.64], [6.72, 5.95, 3.94], [4.47, 7.79, 5.23], [6.71, 6.88, 6.52], [4.47, 5.98, 7.83], [6.72, 7.82, 9.11], [4.48, 6.9, 10.4], [6.73, 6.06, 11.68], [4.47, 7.75, 13.02], [6.74, 5.92, 14.38], [4.5, 6.82, 15.64], [6.74, 7.76, 16.94], [4.5, 5.93, 18.23], [6.74, 6.84, 19.52], [4.49, 7.76, 20.82], [6.73, 5.93, 22.11], [4.48, 6.86, 23.41], [8.96, 4.13, 2.64], [11.2, 3.21, 3.94], [8.95, 5.04, 5.24], [11.19, 4.14, 6.54], [8.94, 3.23, 7.9], [11.2, 5.08, 9.11], [7.59, 3.51, 11.21], [11.12, 3.3, 11.59], [9.01, 5.01, 13.01], [11.24, 3.15, 14.34], [8.98, 4.08, 15.64], [11.22, 5.0, 16.93], [8.98, 3.18, 18.22], [11.22, 4.1, 19.52], [8.97, 5.01, 20.82], [11.21, 3.18, 22.11], [8.97, 4.12, 23.41], [8.96, 6.87, 2.64], [11.2, 5.95, 3.94], [8.96, 7.79, 5.23], [11.19, 6.89, 6.52], [8.96, 5.97, 7.84], [11.21, 7.82, 9.12], [8.97, 6.86, 10.41], [11.2, 6.02, 11.64], [8.99, 7.75, 13.03], [11.23, 5.9, 14.38], [8.99, 6.83, 15.65], [11.22, 7.75, 16.94], [8.98, 5.93, 18.23], [11.22, 6.84, 19.52], [8.97, 7.76, 20.82], [11.21, 5.93, 22.11], [8.97, 6.86, 23.42], [0.02, 1.38, 10.38]]}, "run_times": ["search for forms and paths on the learned potential PET-MAD, 14 runs (119 to 129 atoms): 1 to 2,058 s each on 8 vCPUs (AMD EPYC 9755).", "search for forms and paths on the learned potential PET-MAD, 2 runs (119 to 121 atoms): 699 to 4,243 s each on 16 vCPUs (AMD EPYC 9755, Intel Xeon Platinum 8488C).", "force constants on the learned potential PET-MAD, from which DFT's optimiser starts, 9 runs (119 to 120 atoms): 32 to 183 s each on 8 vCPUs (AMD EPYC 9755).", "r²SCAN relaxations of forms, paths and saddles in the DFT code, 11 runs (119 to 120 atoms): 11 to 89 s each on one H100.", "r²SCAN single point, with a search for lower electronic states, in the DFT code, 24 runs (119 to 128 atoms): 34 to 70 s each on one H100.", "PBEsol stresses of the perfect crystal, for its lattice, in the DFT code (1 atoms): 4 s on 16 vCPUs (AMD EPYC).", "PBEsol single point, with a search for lower electronic states, in the DFT code, 8 runs (119 to 128 atoms): 15 to 29 s each on one H100.", "RPBE stresses of the perfect crystal, for its lattice, in the DFT code (1 atoms): 5 s on 16 vCPUs (AMD EPYC).", "RPBE single point, with a search for lower electronic states, in the DFT code, 8 runs (119 to 128 atoms): 17 to 25 s each on one H100.", "r²SCAN relaxations of forms, paths and saddles in the DFT code, 5 runs (127 to 128 atoms): 359 to 1,385 s each on 8 vCPUs (AMD EPYC 9755).", "PBEsol single point, with a search for lower electronic states, in the DFT code (128 atoms): 95 s on 16 vCPUs (AMD EPYC).", "RPBE single point, with a search for lower electronic states, in the DFT code (128 atoms): 134 s on 16 vCPUs (AMD EPYC)."]}